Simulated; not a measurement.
{"formula": "La2NbIr4Si3", "space_group": "P-4m2", "property": "magnetic ground state among collinear orders", "method": {"name": "r²SCAN", "program": "dft", "known_error": "On metals with no moment on V to Ni or in an f shell in our tests, it told rightly whether a magnet has a net moment or is an antiferromagnet in 4 of 7, gave moments to 7 of 18 that have no magnetic order, and made weak magnets' moments several times too large. Its competing phases and elements may have used any of our builds. Put on one zero, their energies agreed within 0.13 meV per atom in nine of ten, but about one magnetic run in fifty ended in another state."}, "notes": ["The moments are spins alone, and a site's is that within a sphere whose radius is about 0.4 of its atom's shortest bond.", "The values with spin–orbit coupling rest on a further run, with no atom moved and the spins started along c. All the others leave it out.", "The polarisation is averaged over about 0.1 eV."], "caution": "Some of these results are doubtful; see the notes after them.", "structure": {"cell": {"a": 4.195, "c": 10.372}, "sites": [["La", "2g", 0, 0.5, 0.2555], ["Nb", "1a", 0, 0, 0], ["Ir", "1c", 0.5, 0.5, 0.5], ["Ir", "1d", 0, 0, 0.5], ["Ir", "2g", 0, 0.5, 0.8603], ["Si", "1b", 0.5, 0.5, 0], ["Si", "2g", 0, 0.5, 0.6222]], "relaxed_in": "r²SCAN", "starting_structure": "a calculated one from the Alexandria database"}, "values": {"magnetic_order": "ferromagnetic", "kind_of_order_is_decided_in_this_method": false, "net_moment_μB_per_formula_unit": 0.33, "magnetisation_T": 0.021, "site_moments_μB": {"Nb": 0.11}, "spin_polarisation_at_fermi_level_percent": 5, "with_spin_orbit": {"net_spin_moment_μB_per_formula_unit": 0.0}, "without_it_on_the_same_k_points": {"net_spin_moment_μB_per_formula_unit": 0.39}, "list_of_orders": [{"order": "parallel spins", "energy_meV_per_magnetic_atom": 0}, {"order": "no moments", "energy_meV_per_magnetic_atom": 1.4}]}, "ground_state": {"method": "r²SCAN", "program": "dft", "energy_above_hull_meV_per_atom": 20}, "notes_on_the_results": {"notes": ["By their coarse meshes of k-points, the list's energies can be several meV off.", "The magnetic order is undecided, since the lowest states are too close to rank with confidence. One of them has no moments, and the values are for another. DFT often gives a metal weak moments that the real one lacks, so this one's may not be real.", "No state is clearly lower than this one, of those found from five collinear starts. The list's distances and energies, per Nb, are from rougher runs with fewer k-points, on the structure relaxed from parallel spins. With the full k-points, and relaxed only where that promised a gain, the best other state lies 2.6 meV per Nb higher. One rougher run, whose opposed spins are slight within the atomic spheres, ended 1.0 meV per Nb below parallel spins, and isn't counted among the other states.", "Its states at the Fermi level have no value with spin–orbit coupling, since the ground state and the further runs with it and without it don't all have the same net moment, which may or may not be the coupling's doing.", "The moments vanish in a run with spin–orbit coupling, so the magnetic order that is given may exist only without it."]}}